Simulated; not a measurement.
{"conductor": "Co (hcp)", "space_group": "P6_3/mmc (194)", "shape": "a free-standing (11-20) film", "atoms_in_the_bare_cut's_repeat": "Co8", "nominal_thickness_nm_at_PBEsol's_lattice": 0.49, "series": ["The (11-20) films of Co (hcp)"], "about": "The ballistic conductance counts the channels that are open along the current, with the atoms at rest. It's the most that this perfect periodic structure could pass, with ideal contacts, and isn't a resistivity: a real line conducts far less once it's longer than a mean free path, and roughness can scatter its surface's states most.", "method": "Plane-wave PAW DFT in VASP, in PBEsol, r²SCAN and RPBE, at 450 eV, with the datasets Co, about 15 Å of vacuum and no dipole correction. The structure is PBEsol's, and in r²SCAN and RPBE it's scaled evenly to that method's own bulk volume, without being relaxed again. The self-consistent run, which gives the work function, has a Gaussian smearing of 0.06 eV, and k-points that span 60 Å or more. In its fixed potential we took the bands and their slopes at 1188 k-points in PBEsol, on a mesh that is 3 times as fine near the Fermi level. Our own script then continued each level linearly across its cell of that mesh, found the chemical potential at 300 K, and averaged the number of open channels over the electrons' energies. The bulk's values are calculated likewise, along the same direction. The nominal thickness is that of a layer that holds the conductor's atoms at the bulk's mean volume for an atom. The excess energy is at 0 K, over as much of the bulk crystal as its atoms make. 1 fΩ m² is 10⁻¹⁵ Ω m², and one quantum is 77.5 µS.", "structure_found_by": "It's a flat cut through the crystal. It keeps PBEsol's bulk lattice along its plane, in the shortest repeat. PBEsol relaxed all its atoms, both as cut and from a shaken start with no symmetry. The shaken one ended no lower, to within 5 meV, so PBEsol then relaxed the other. Longer repeats and other packings weren't searched, so it needn't be the lowest form, and a real film might reconstruct or break up. PBEsol's relaxation has 0.1 eV of smearing, and k-points that span 40 Å or more. With those it also tried a start with parallel moments and one with mixed signs. As in the bulk, it was relaxed with moments, and the lowest state was kept. The other methods start from its moments. Each method's final run also started from larger moments, whose state is taken, with no further relaxation, if it's over 3 meV lower. Another magnetic order may be lower still.", "tests": "Our sums gave free electrons' exact conductance within 1% in one, two and three dimensions, but they can miscount at a node or a small gap, usually upwards, unless the mesh there is very fine. Several metals' bulk conductances are within about 1% of those that a second code, our DFT code, gave by another method, and CoSi's and CuAl2's within 3%. A finer mesh moved most tested bulks' by at most about 1%. In seven films, of Cu, Ru, Mo, NiAl, MoP, CoSi and NbAs, a cutoff of 600 eV, 5 Å more vacuum, denser k-points or a finer mesh for the bands moved r²SCAN's conductance by at most 1.1%, its excess energy by 0.4% and its work function by 0.03 eV (0.7%). ", "lab_check": "The conductance hasn't been checked against measurements. The work functions missed our check, on 24 clean faces of ten elements, in films of 1.5 nm or more, against Derry, Kern and Worth's recommended values (as arXiv:1902.07811 quotes them). On average r²SCAN's were 0.28 eV (5.9%) off, PBEsol's 0.20 eV (4.2%) and RPBE's 0.41 eV (8.7%), mostly too low, where our mark was 5%. Their changes between faces were 38 to 43% off, against a mark of 35%, though about 89% had the right sign.", "results": {"PBEsol": {"ballistic_conductance_along": {"[0001]": {"in_quanta_of_2e2_over_h_per_nm_of_width": 7.04, "per_area_of_the_cross_section_per_fOhm_m2": 1.11, "the_bulk's_per_fOhm_m2": 1.39, "over_the_bulk's": 0.802, "quanta_with_the_chemical_potential_shifted_by_eV": {"-0.2": 7.99, "-0.1": 7.01, "+0.1": 7.76, "+0.2": 7.57}, "percent_in_the_up_spin": 49, "conductivity_over_the_bulk's_if_all_states_had_one_lifetime": 0.855}, "[1-100]": {"in_quanta_of_2e2_over_h_per_nm_of_width": 7.31, "per_area_of_the_cross_section_per_fOhm_m2": 1.15, "the_bulk's_per_fOhm_m2": 1.09, "over_the_bulk's": 1.06, "quanta_with_the_chemical_potential_shifted_by_eV": {"-0.2": 6.68, "-0.1": 6.33, "+0.1": 7.5, "+0.2": 6.44}, "percent_in_the_up_spin": 49, "conductivity_over_the_bulk's_if_all_states_had_one_lifetime": 1.07}}, "density_of_states_at_the_chemical_potential_per_eV_and_atom_of_the_conductor": 1.24, "the_bulk's_density_of_states": 0.832, "work_function_eV": 4.58, "excess_energy_eV_per_atom": 0.782, "excess_energy_per_nominal_surface_J_m2": 2.98, "moments_in_the_atoms'_spheres_muB": {"least": 1.6, "most": 1.83, "sum": 13.72}}, "r²SCAN": {"lengths_scaled_by": 1.0093, "ballistic_conductance_along": {"[0001]": {"in_quanta_of_2e2_over_h_per_nm_of_width": 6.12, "per_area_of_the_cross_section_per_fOhm_m2": 0.957, "the_bulk's_per_fOhm_m2": 1.37, "over_the_bulk's": 0.701, "quanta_with_the_chemical_potential_shifted_by_eV": {"-0.2": 8.34, "-0.1": 7.19, "+0.1": 6.65, "+0.2": 7.53}, "percent_in_the_up_spin": 57, "conductivity_over_the_bulk's_if_all_states_had_one_lifetime": 0.825}, "[1-100]": {"in_quanta_of_2e2_over_h_per_nm_of_width": 6.69, "per_area_of_the_cross_section_per_fOhm_m2": 1.05, "the_bulk's_per_fOhm_m2": 1.03, "over_the_bulk's": 1.02, "quanta_with_the_chemical_potential_shifted_by_eV": {"-0.2": 7.58, "-0.1": 7.47, "+0.1": 6.79, "+0.2": 7.82}, "percent_in_the_up_spin": 58, "conductivity_over_the_bulk's_if_all_states_had_one_lifetime": 1.07}}, "density_of_states_at_the_chemical_potential_per_eV_and_atom_of_the_conductor": 0.913, "the_bulk's_density_of_states": 0.786, "work_function_eV": 4.61, "excess_energy_eV_per_atom": 0.668, "excess_energy_per_nominal_surface_J_m2": 2.5, "moments_in_the_atoms'_spheres_muB": {"least": 1.82, "most": 2.02, "sum": 15.36}}, "RPBE": {"lengths_scaled_by": 1.0247, "ballistic_conductance_along": {"[0001]": {"in_quanta_of_2e2_over_h_per_nm_of_width": 6.55, "per_area_of_the_cross_section_per_fOhm_m2": 1.01, "the_bulk's_per_fOhm_m2": 1.34, "over_the_bulk's": 0.756, "quanta_with_the_chemical_potential_shifted_by_eV": {"-0.2": 7.74, "-0.1": 6.92, "+0.1": 7.24, "+0.2": 7.58}, "percent_in_the_up_spin": 53, "conductivity_over_the_bulk's_if_all_states_had_one_lifetime": 0.877}, "[1-100]": {"in_quanta_of_2e2_over_h_per_nm_of_width": 6.72, "per_area_of_the_cross_section_per_fOhm_m2": 1.03, "the_bulk's_per_fOhm_m2": 1.04, "over_the_bulk's": 0.999, "quanta_with_the_chemical_potential_shifted_by_eV": {"-0.2": 6.56, "-0.1": 6.53, "+0.1": 7.64, "+0.2": 6.8}, "percent_in_the_up_spin": 53, "conductivity_over_the_bulk's_if_all_states_had_one_lifetime": 1.07}}, "density_of_states_at_the_chemical_potential_per_eV_and_atom_of_the_conductor": 1.08, "the_bulk's_density_of_states": 0.903, "work_function_eV": 4.3, "excess_energy_eV_per_atom": 0.612, "excess_energy_per_nominal_surface_J_m2": 2.22, "moments_in_the_atoms'_spheres_muB": {"least": 1.69, "most": 1.89, "sum": 14.32}}}, "agreement_on_the_conductance_per_area": {"[0001]": {"range_across_methods_as_percent_of_their_mean": 15, "it_is": "below the bulk's in every method"}, "[1-100]": {"range_across_methods_as_percent_of_their_mean": 11, "it_is": "within 3% of the bulk's in at least one method"}}, "inside_the_film": {"about": "In PBEsol. The shares of the conductance along [0001] weigh each state by its projections on the atoms' spheres, which favour d orbitals.", "layers": 4, "spacings_of_the_top_layers_in_the_bulk_and_here_A": [[1.227, 1.069], [1.227, 1.311], [1.227, 1.069]], "percent_of_the_conductance_by_layer_from_the_top": [["Co2", 24.6], ["Co2", 25.4], ["Co2", 25.4], ["Co2", 24.6]]}, "structure_in_PBEsol": {"repeat_A": [[3.9624, 0.0, 0.0], [0.0, 4.2505, 0.0]], "currents'_directions": {"[0001]": [1.0, 0.0, 0.0], "[1-100]": [0.0, 1.0, 0.0]}, "atoms_A": [["Co", 2.972, 2.771, 7.625], ["Co", 0.991, 1.48, 7.625], ["Co", 2.972, 0.679, 8.694], ["Co", 0.991, -0.679, 8.694], ["Co", 2.972, 2.804, 10.006], ["Co", 0.991, 1.447, 10.006], ["Co", 2.972, 0.646, 11.075], ["Co", 0.991, -0.646, 11.075]], "their_moments_muB": [1.83, 1.83, 1.6, 1.6, 1.6, 1.6, 1.83, 1.83]}, "run_times": ["PBEsol relaxation of a bulk crystal, in VASP, 2 runs (2 atoms): 19 to 57 s each on 16 vCPUs (AMD EPYC).", "PBEsol bands of a bulk crystal, in VASP (2 atoms): 169 s on 16 vCPUs (AMD EPYC).", "r²SCAN relaxation of a bulk crystal, in VASP, 2 runs (2 atoms): 47 to 175 s each on 16 vCPUs (AMD EPYC).", "r²SCAN bands of a bulk crystal, in VASP (2 atoms): 511 s on 16 vCPUs (AMD EPYC).", "RPBE relaxation of a bulk crystal, in VASP, 2 runs (2 atoms): 31 to 58 s each on 16 vCPUs (AMD EPYC).", "RPBE bands of a bulk crystal, in VASP (2 atoms): 154 s on 16 vCPUs (AMD EPYC).", "PBEsol relaxation of a film, in VASP, 3 runs (8 atoms): 233 to 685 s each on 16 vCPUs (AMD EPYC).", "PBEsol single point of a film, in VASP, 3 runs (8 atoms): 112 to 397 s each on 16 vCPUs (AMD EPYC).", "PBEsol bands of a film, in VASP (8 atoms): 5,326 s on 16 vCPUs (Intel Xeon).", "PBEsol single point of a bulk crystal, in VASP (2 atoms): 361 s on 16 vCPUs (AMD EPYC).", "r²SCAN bands of a film, in VASP (8 atoms): 6,462 s on 16 vCPUs (AMD EPYC).", "r²SCAN single point of a film, in VASP (8 atoms): 1,672 s on 16 vCPUs (Intel Xeon).", "r²SCAN single point of a bulk crystal, in VASP (2 atoms): 728 s on 16 vCPUs (AMD EPYC).", "RPBE bands of a film, in VASP (8 atoms): 3,876 s on 16 vCPUs (AMD EPYC).", "RPBE single point of a film, in VASP (8 atoms): 302 s on 16 vCPUs (AMD EPYC).", "RPBE single point of a bulk crystal, in VASP (2 atoms): 201 s on 16 vCPUs (Intel Xeon)."]}